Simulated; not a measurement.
{"series": "Responses to fields and strains: ZrO2 with 2n Er on cation sites and n anion vacancies, in a cell of 32 formula units, stress-free", "what_changes": "the number n", "about": "These values are gathered from the members' own records, and the series may have further members that aren't given here. A pair of members is compared in the methods that have both. The methods disagree on it if two put it in opposite orders, each by more than any stated margin, and it's otherwise too close to tell if one is within that margin. Signs are counted likewise. A percentage is null where the mean size is within the margin. Agreement between methods doesn't show that they're right.", "quantities": [{"quantity": "the polar phase's mean static permittivity", "methods_and_checks": ["DFT, for one domain at 0 K, from structures that the learned potential PET-MAD proposed. Each functional has its own relaxations. Against measurements, the static permittivity of stress-free cells in r²SCAN+rVV10 had errors of −31 to +145% (8 values) in HfO2 and its alloys and −11 to +27% (6 values) in ZrO2 and its alloys."], "members": [{"member": "n = 0 (Zr32O64)", "r²SCAN+rVV10": 25.0, "r²SCAN": 25.8, "PBEsol": 26.4, "LDA": 24.5, "HSE06": 24.8}, {"member": "n = 1 (Zr30Er2O63)", "r²SCAN+rVV10": 25.2, "r²SCAN": 25.9, "PBEsol": 26.4, "LDA": 24.9, "HSE06": 25.0}, {"member": "n = 2 (Zr28Er4O62)", "note": "Its own record lists a doubt. Of two searches for the stress-free polar phase, before any neutral vacancy was added, the less distorted cell was kept, which lay 14% of the way to another phase or variant. The other, at 28%, was 19 meV per formula unit lower in r²SCAN+rVV10.", "r²SCAN+rVV10": 25.2, "r²SCAN": 25.7, "PBEsol": 26.3, "LDA": 26.3, "HSE06": 24.7}, {"member": "n = 3 (Zr26Er6O61)", "note": "In every method the polar cell lies 37 to 38% of the way from the pure phase to the tetragonal phase, so its piezoelectric constants can be far from an undistorted one's. Of two searches for the stress-free polar phase, before any neutral vacancy was added, the less distorted cell was kept, which lay 38% of the way to another phase or variant. The other, at 40%, was 6 meV per formula unit lower in r²SCAN+rVV10. The polar phase's ions don't respond linearly to fields of ±1 MV/cm in r²SCAN+rVV10, so its linear values may hold only for much smaller ones.", "r²SCAN+rVV10": 29.8, "r²SCAN": 29.0, "PBEsol": 30.6, "HSE06": 27.4}], "agreement": {"margin": 0.3, "all methods": {"on_each_member's_sign": {"agree": 4, "disagree": 0}, "on_each_pair's_order": {"agree": 3, "disagree": 0, "too_close_to_tell": 3}}, "r²SCAN against r²SCAN+rVV10": {"on_each_member's_sign": {"agree": 4, "disagree": 0}, "on_each_pair's_order": {"agree": 3, "disagree": 0, "too_close_to_tell": 3}, "mean_difference": 0.3, "mean_absolute_difference_as_percent_of_the_mean_size": 2.7, "mean_absolute_difference_in_changes_between_members_as_percent_of_their_mean_size": 34.7}, "PBEsol against r²SCAN+rVV10": {"on_each_member's_sign": {"agree": 4, "disagree": 0}, "on_each_pair's_order": {"agree": 3, "disagree": 0, "too_close_to_tell": 3}, "mean_difference": 1.12, "mean_absolute_difference_as_percent_of_the_mean_size": 4.3, "mean_absolute_difference_in_changes_between_members_as_percent_of_their_mean_size": 13.2}, "HSE06 against r²SCAN+rVV10": {"on_each_member's_sign": {"agree": 4, "disagree": 0}, "on_each_pair's_order": {"agree": 3, "disagree": 0, "too_close_to_tell": 3}, "mean_difference": -0.825, "mean_absolute_difference_as_percent_of_the_mean_size": 3.1, "mean_absolute_difference_in_changes_between_members_as_percent_of_their_mean_size": 47.9}, "LDA against r²SCAN+rVV10": {"on_each_member's_sign": {"agree": 3, "disagree": 0}, "on_each_pair's_order": {"agree": 0, "disagree": 0, "too_close_to_tell": 3}, "mean_difference": 0.1, "mean_absolute_difference_as_percent_of_the_mean_size": 2.5, "mean_absolute_difference_in_changes_between_members_as_percent_of_their_mean_size": null}}}, {"quantity": "the polar phase's e33, in C/m²", "methods_and_checks": ["DFT, for one domain at 0 K, from structures that the learned potential PET-MAD proposed. Each functional has its own relaxations. Signs are for an axis along the polarisation, as counted from the fluorite structure. This quantity wasn't checked against measurements in HfO2 or ZrO2."], "members": [{"member": "n = 0 (Zr32O64)", "r²SCAN+rVV10": -1.66, "r²SCAN": -1.48, "PBEsol": -1.56, "LDA": -1.78, "HSE06": -1.41}, {"member": "n = 1 (Zr30Er2O63)", "r²SCAN+rVV10": -1.5, "r²SCAN": -1.29, "PBEsol": -1.38, "LDA": -1.61, "HSE06": -1.19}, {"member": "n = 2 (Zr28Er4O62)", "note": "Its own record lists a doubt. Of two searches for the stress-free polar phase, before any neutral vacancy was added, the less distorted cell was kept, which lay 14% of the way to another phase or variant. The other, at 28%, was 19 meV per formula unit lower in r²SCAN+rVV10.", "r²SCAN": -0.87, "PBEsol": -1.0, "LDA": -1.11, "HSE06": -0.77}, {"member": "n = 3 (Zr26Er6O61)", "note": "In every method the polar cell lies 37 to 38% of the way from the pure phase to the tetragonal phase, so its piezoelectric constants can be far from an undistorted one's. Of two searches for the stress-free polar phase, before any neutral vacancy was added, the less distorted cell was kept, which lay 38% of the way to another phase or variant. The other, at 40%, was 6 meV per formula unit lower in r²SCAN+rVV10. The polar phase's ions don't respond linearly to fields of ±1 MV/cm in r²SCAN+rVV10, so its linear values may hold only for much smaller ones.", "r²SCAN": 0.09, "PBEsol": 0.1, "HSE06": 0.14}]}, {"quantity": "the polar phase's d33 with its plane clamped, in pm/V", "methods_and_checks": ["DFT, for one domain at 0 K, from structures that the learned potential PET-MAD proposed. Each functional has its own relaxations. Signs are for an axis along the polarisation, as counted from the fluorite structure. This quantity wasn't checked against measurements in HfO2 or ZrO2."], "members": [{"member": "n = 0 (Zr32O64)", "r²SCAN+rVV10": -4.43, "r²SCAN": -3.9, "PBEsol": -4.29, "LDA": -4.76, "HSE06": -3.56}, {"member": "n = 1 (Zr30Er2O63)", "r²SCAN+rVV10": -4.06, "r²SCAN": -3.45, "PBEsol": -3.85, "LDA": -4.32, "HSE06": -3.08}, {"member": "n = 2 (Zr28Er4O62)", "note": "Its own record lists a doubt. Of two searches for the stress-free polar phase, before any neutral vacancy was added, the less distorted cell was kept, which lay 14% of the way to another phase or variant. The other, at 28%, was 19 meV per formula unit lower in r²SCAN+rVV10.", "r²SCAN": -2.3, "PBEsol": -2.74, "LDA": -2.88, "HSE06": -2.0}, {"member": "n = 3 (Zr26Er6O61)", "note": "In every method the polar cell lies 37 to 38% of the way from the pure phase to the tetragonal phase, so its piezoelectric constants can be far from an undistorted one's. Of two searches for the stress-free polar phase, before any neutral vacancy was added, the less distorted cell was kept, which lay 38% of the way to another phase or variant. The other, at 40%, was 6 meV per formula unit lower in r²SCAN+rVV10. The polar phase's ions don't respond linearly to fields of ±1 MV/cm in r²SCAN+rVV10, so its linear values may hold only for much smaller ones.", "r²SCAN": 0.3, "PBEsol": 0.28, "HSE06": 0.39}]}, {"quantity": "the tetragonal phase's mean static permittivity", "methods_and_checks": ["DFT, for one domain at 0 K, from structures that the learned potential PET-MAD proposed. Each functional has its own relaxations. Against measurements, the static permittivity of stress-free cells in r²SCAN+rVV10 had errors of −31 to +145% (8 values) in HfO2 and its alloys and −11 to +27% (6 values) in ZrO2 and its alloys."], "members": [{"member": "n = 0 (Zr32O64)", "r²SCAN+rVV10": 48.7, "r²SCAN": 56.8, "PBEsol": 51.5, "LDA": 40.2, "HSE06": 52.3}, {"member": "n = 1 (Zr30Er2O63)", "r²SCAN+rVV10": 40.9, "r²SCAN": 46.6, "PBEsol": 43.4, "LDA": 35.8, "HSE06": 43.5}, {"member": "n = 2 (Zr28Er4O62)", "r²SCAN+rVV10": 34.5, "r²SCAN": 35.6, "PBEsol": 38.3, "LDA": 32.1, "HSE06": 33.9}, {"member": "n = 3 (Zr26Er6O61)", "note": "In r²SCAN+rVV10 it's nearer to the cubic phase than to the tetragonal one. In r²SCAN, PBEsol, LDA and HSE06 the tetragonal cell has distorted with the cell's own period, and only 43 to 74% of the Hf and Zr that could have eight bonds keep them. That can halve its permittivity.", "r²SCAN+rVV10": 32.4, "r²SCAN": 32.1, "PBEsol": 35.1, "LDA": 30.9, "HSE06": 30.5}], "agreement": {"margin": 0.4, "all methods": {"on_each_member's_sign": {"agree": 4, "disagree": 0}, "on_each_pair's_order": {"agree": 6, "disagree": 0}}, "r²SCAN against r²SCAN+rVV10": {"on_each_member's_sign": {"agree": 4, "disagree": 0}, "on_each_pair's_order": {"agree": 6, "disagree": 0}, "mean_difference": 3.65, "mean_absolute_difference_as_percent_of_the_mean_size": 9.7, "mean_absolute_difference_in_changes_between_members_as_percent_of_their_mean_size": 53.9}, "PBEsol against r²SCAN+rVV10": {"on_each_member's_sign": {"agree": 4, "disagree": 0}, "on_each_pair's_order": {"agree": 6, "disagree": 0}, "mean_difference": 2.95, "mean_absolute_difference_as_percent_of_the_mean_size": 7.5, "mean_absolute_difference_in_changes_between_members_as_percent_of_their_mean_size": 7.2}, "LDA against r²SCAN+rVV10": {"on_each_member's_sign": {"agree": 4, "disagree": 0}, "on_each_pair's_order": {"agree": 6, "disagree": 0}, "mean_difference": -4.38, "mean_absolute_difference_as_percent_of_the_mean_size": 11.2, "mean_absolute_difference_in_changes_between_members_as_percent_of_their_mean_size": 42.9}, "HSE06 against r²SCAN+rVV10": {"on_each_member's_sign": {"agree": 4, "disagree": 0}, "on_each_pair's_order": {"agree": 6, "disagree": 0}, "mean_difference": 0.925, "mean_absolute_difference_as_percent_of_the_mean_size": 5.6, "mean_absolute_difference_in_changes_between_members_as_percent_of_their_mean_size": 35.6}}}, {"quantity": "the monoclinic phase's mean static permittivity", "methods_and_checks": ["DFT, for one domain at 0 K, from structures that the learned potential PET-MAD proposed. Each functional has its own relaxations. Against measurements, the static permittivity of stress-free cells in r²SCAN+rVV10 had errors of −31 to +145% (8 values) in HfO2 and its alloys and −11 to +27% (6 values) in ZrO2 and its alloys."], "members": [{"member": "n = 0 (Zr32O64)", "r²SCAN+rVV10": 19.8, "r²SCAN": 20.1, "PBEsol": 20.6, "LDA": 19.5, "HSE06": 19.2}, {"member": "n = 1 (Zr30Er2O63)", "r²SCAN+rVV10": 19.2, "r²SCAN": 19.7, "PBEsol": 20.1, "LDA": 19.0, "HSE06": 18.9}, {"member": "n = 2 (Zr28Er4O62)", "r²SCAN+rVV10": 19.2, "r²SCAN": 19.7, "PBEsol": 20.1, "LDA": 18.9, "HSE06": 19.0}, {"member": "n = 3 (Zr26Er6O61)", "r²SCAN+rVV10": 18.6, "r²SCAN": 19.0, "PBEsol": 19.4, "LDA": 18.3, "HSE06": 18.4}], "agreement": {"margin": 0.2, "all methods": {"on_each_member's_sign": {"agree": 4, "disagree": 0}, "on_each_pair's_order": {"agree": 4, "disagree": 0, "too_close_to_tell": 2}}, "r²SCAN against r²SCAN+rVV10": {"on_each_member's_sign": {"agree": 4, "disagree": 0}, "on_each_pair's_order": {"agree": 5, "disagree": 0, "too_close_to_tell": 1}, "mean_difference": 0.425, "mean_absolute_difference_as_percent_of_the_mean_size": 2.2, "mean_absolute_difference_in_changes_between_members_as_percent_of_their_mean_size": 19.4}, "PBEsol against r²SCAN+rVV10": {"on_each_member's_sign": {"agree": 4, "disagree": 0}, "on_each_pair's_order": {"agree": 5, "disagree": 0, "too_close_to_tell": 1}, "mean_difference": 0.85, "mean_absolute_difference_as_percent_of_the_mean_size": 4.4, "mean_absolute_difference_in_changes_between_members_as_percent_of_their_mean_size": 11.1}, "LDA against r²SCAN+rVV10": {"on_each_member's_sign": {"agree": 4, "disagree": 0}, "on_each_pair's_order": {"agree": 5, "disagree": 0, "too_close_to_tell": 1}, "mean_difference": -0.275, "mean_absolute_difference_as_percent_of_the_mean_size": 1.4, "mean_absolute_difference_in_changes_between_members_as_percent_of_their_mean_size": 8.3}, "HSE06 against r²SCAN+rVV10": {"on_each_member's_sign": {"agree": 4, "disagree": 0}, "on_each_pair's_order": {"agree": 4, "disagree": 0, "too_close_to_tell": 2}, "mean_difference": -0.325, "mean_absolute_difference_as_percent_of_the_mean_size": 1.7, "mean_absolute_difference_in_changes_between_members_as_percent_of_their_mean_size": 36.1}}}]}